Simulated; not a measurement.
{"formula": "Rb3GaSe3", "space_group": "C2/m", "property": "band gap", "method": {"name": "HSE06, without phonons or spin–orbit coupling, but for the values that name the coupling", "program": "dft", "known_error": "In our tests on 150 semiconductors to which it gave 1 to 4 eV, HSE06 missed the measured gap by 0.3 eV on average, and was up to about 1 eV too narrow in ionic ones."}, "notes": ["Coordinates of k are in the reciprocal axes of the conventional cell."], "values": {"band_gap_eV": 3.07, "gap_type": "indirect", "valence_top_at": "zone-boundary point k = (0, 1, 0)", "conduction_bottom_at": "Γ", "least_direct_gap_eV": 3.14, "least_direct_gap_at": "Γ", "band_gap_with_spin_orbit_eV": 3.04}, "structure": {"cell": {"a": 9.13, "b": 13.526, "c": 8.048, "beta": 102.56}, "sites": [["Rb", "4g", 0, 0.1756, 0], ["Rb", "4h", 0, 0.2483, 0.5], ["Rb", "4i", 0.3911, 0, 0.1495], ["Ga", "4i", 0.1666, 0, 0.6519], ["Se", "4i", 0.1033, 0, 0.3354], ["Se", "8j", 0.2088, 0.3552, 0.2236]], "relaxed_in": "r²SCAN+rVV10", "starting_structure": "a calculated one, made by putting other elements into a structure from the Materials Project or the Crystallography Open Database and relaxing it with the learned potential PET-OMat"}, "ground_state": {"method": "r²SCAN+rVV10", "program": "dft", "energy_above_hull_meV_per_atom": 7, "band_gap_eV": 2.52, "magnetic_order": "none"}, "notes_on_the_results": {"notes": ["The gap with spin–orbit coupling is HSE06's, less the 0.03 eV that the coupling takes from the gap in r²SCAN on this structure.", "The remaining notes are on the crystal's structure and ground state.", "The crystal lies 7 meV per atom above another structure of this formula, one built by analogy with a form of K₃GaSe₃, in space group P2_1/c."]}, "run_times": {"this_property": ["HSE06 single point with band energies (14 atoms, 3×3×3 k-mesh, bands at 7 k-points): 31 s on 16 vCPUs (Intel Xeon 6975P-C).", "r²SCAN single point (14 atoms, 3×3×3 k-mesh): 13 s on 4 vCPUs (Intel Xeon).", "r²SCAN single point (14 atoms, 96 k-points): 11 s on 16 vCPUs (Intel Xeon).", "r²SCAN single point with band energies (14 atoms, 3×3×3 k-mesh, bands at 75 k-points): 18 s on 16 vCPUs (Intel Xeon).", "r²SCAN single point with band energies (14 atoms, 3×3×3 k-mesh, bands at 20 k-points): 23 s on 4 vCPUs (Intel Xeon).", "r²SCAN+SOC single point with band energies (14 atoms, 3×3×3 k-mesh, with a search for the band edges over many further k-points): 26 s on 16 vCPUs (Intel Xeon).", "Together these used 25 vCPU-minutes.", "Of these, the runs added for a study of the band edges with spin–orbit coupling (methods run: r²SCAN, r²SCAN+SOC) used 17 vCPU-minutes.", "A calculation may also rest on runs that weren't added for it."]}}